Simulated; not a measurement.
{"formula": "YNiF5", "space_group": "C2/c", "property": "effective masses", "method": {"name": "r²SCAN+U without spin–orbit coupling or phonons, as the bare bands' conductivity masses, averaged over each edge's carriers at 300 K", "program": "The DFT code and BoltzTraP2 26.3.1"}, "notes": ["A carrier's mass is the harmonic mean over directions.", "The distance to the next band is the least at one k-point, among the states within 0.1 eV of the edge.", "The moments are held in their order, which a real crystal may have lost at 300 K. Another order, even of nearly the same energy, can halve or double a heavy mass.", "Values are capped at 50 mₑ. A heavier mass is only rough, and the interpolation's noise can make it far too light.", "These masses can depend strongly on the U, and with the same U two codes differed by a quarter in one of our tests. Real carriers in such a crystal may hop as small polarons, which are left out.", "Coordinates of k are in the reciprocal axes of the conventional cell.", "The remaining notes are on the crystal's structure and ground state.", "In our tests on five chlorides and bromides, the gap in r²SCAN with a U was up to 1.5 eV too narrow. We have tested no fluoride, whose gap may be several eV too narrow.", "r²SCAN+U can choose the wrong magnetic order, or give one to a crystal that really has none."], "caution": "Some of these results are doubtful; see the notes after them.", "structure": {"cell": {"a": 8.955, "b": 6.537, "c": 7.511, "beta": 114.64}, "sites": [["Y", "4e", 0, 0.4449, 0.25], ["Ni", "4a", 0, 0, 0], ["F", "4e", 0, 0.1017, 0.25], ["F", "8f", 0.0104, 0.3099, 0.9655], ["F", "8f", 0.2398, 0.026, 0.6242]], "relaxed_in": "r²SCAN+U (U = 2.4 eV on Ni)", "starting_structure": "a calculated one from the Alexandria database"}, "values": {"electron_mass_mₑ": 15, "electron_masses_by_direction_mₑ": {"along b": 5.0, "at 2° from c": "over 50", "at 2° from the normal to the bc plane": "over 50"}, "electron_density_of_states_mass_mₑ": 19, "effective_density_of_conduction_states_at_300_K_per_cm3": 2.1e+21, "conduction_bottom_at": "zone-boundary point k = (0, 0, 0.5)", "distance_to_the_next_conduction_band_of_its_spin_eV": 0.24, "hole_mass_mₑ": 37, "hole_masses_by_direction_mₑ": {"at 19° from a": 22, "at 19° from the normal to the ab plane": "over 50", "along b": "over 50"}, "hole_density_of_states_mass_mₑ": 23, "effective_density_of_valence_states_at_300_K_per_cm3": 2.7e+21, "valence_top_at": "zone-boundary point k = (0.5, 0.5, 0)", "distance_to_the_next_valence_band_of_its_spin_eV": 0.0}, "ground_state": {"method": "r²SCAN+U", "program": "dft", "energy_above_hull_meV_per_atom": 69, "magnetic_order": "antiferromagnetic"}, "notes_on_the_results": {"notes": ["Electrons, whose edge lies at the zone-boundary point k = (0, 0, 0.5): 5.04 mₑ along b, 280 at 2° from c and 760 at 2° from the normal to the bc plane, with a harmonic mean of 14.8. Their density-of-states mass, with all bands and valleys, is 19.2 mₑ. At the edge's own wavevector, the next band of its spin lies 0.32 eV higher. Among the states within 0.1 eV of the edge, that vertical distance falls to about 0.24 eV.", "Holes, whose edge lies at the zone-boundary point k = (0.5, 0.5, 0): 21.9 mₑ at 19° from a, 51 at 19° from the normal to the ab plane and 63 along b, with a harmonic mean of 37.0. Their density-of-states mass, with all bands and valleys, is 22.8 mₑ. At the edge's own wavevector, the next band of its spin lies 0.14 eV lower. Among the states within 0.1 eV of the edge, that vertical distance falls to zero."], "on_the_method": {"known_error": "We have no test on magnets or on bands as narrow as its electrons' and holes', whose masses depend strongly on the functional and the U, and whose real carriers often hop as small polarons."}}, "run_times": {"this_property": ["r²SCAN+U single point with band energies, 4 runs (14 atoms, 243 k-points, spin-polarised): from 32 s (bands at 146 k-points) to 85 s (bands at 320 k-points) on 16 vCPUs (AMD EPYC), summing to 3.3 min.", "BoltzTraP2, band interpolation and Boltzmann transport (14 atoms, 12 bands, 404 irreducible k-points): 7 s on 4 vCPUs (AMD EPYC).", "Together these used 53 vCPU-minutes."]}}